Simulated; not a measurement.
{"formula": "Te3Se", "space_group": "Pmmn", "property": "Bader charges", "method": {"name": "r²SCAN+rVV10, with Bader's analysis of the density", "program": "our DFT code", "known_error": "In our tests on over 100 crystals, our DFT code's and VASP's mean charges of an element differed by 0.01 e in the median, and by about 0.3 e at most, in perchlorates, where our DFT code's match a calculation with all the electrons."}, "notes": ["Sites are numbered by element in the order of the structure's list, and are given only where an element's atoms differ by 0.05 e or more.", "A Bader charge is not an oxidation state: in a salt it's usually smaller, and in an alloy it also counts how the atoms share the space.", "Our own script averages the atoms' charges, and gives any maximum of the density on a bond between two like atoms of a non-metal or metalloid to those atoms.", "Electrons between the atoms, as in an electride, count as an atom's unless the density has a maximum there.", "The values leave out spin–orbit coupling."], "structure": {"origin_choice": 2, "cell": {"a": 8.168, "b": 11.864, "c": 7.519}, "sites": [["Te", "2a", 0.25, 0.25, 0.0147], ["Te", "4e", 0.25, 0.5937, 0.3503], ["Te", "4f", 0.0039, 0.25, 0.4861], ["Te", "8g", 0.0025, 0.5798, 0.8315], ["Se", "2b", 0.25, 0.75, 0.0846], ["Se", "4e", 0.25, 0.0459, 0.6775]], "relaxed_in": "r²SCAN+rVV10", "starting_structure": "a calculated one from the Alexandria database"}, "values": {"mean_charges_e": {"Te": 0.14, "Se": -0.41}, "charges_of_unlike_sites_e": {"Te1": -0.19, "Te2": 0.4, "Te3": -0.03, "Te4": 0.17}, "mean_basin_volumes_Å3": {"Te": 31.0, "Se": 28.3}}, "ground_state": {"method": "r²SCAN+rVV10", "program": "our DFT code", "energy_above_hull_meV_per_atom": 117, "magnetic_order": "none"}, "notes_on_the_results": {"notes": ["The remaining notes are on the crystal's structure and ground state.", "Spin–orbit coupling takes the ground state's density of states at the Fermi level from 0.24 to 0.31 per eV per atom."]}, "run_times": {"this_property": ["Our DFT code, r²SCAN+rVV10 single point with Bader charges (24 atoms, 120 k-points): 27 s on 16 vCPUs (AMD EPYC)."]}}